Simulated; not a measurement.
{"formula": "Si", "space_group": "Fd-3m", "property": "a dopant's or impurity's charge states, levels and formation energy", "of": {"defect": "interstitial W"}, "series": ["Guests between the atoms in Si (Fd-3m)", "W between the atoms in different crystals"], "results": {"r²SCAN": {"method": {"name": "r²SCAN supercell at one k-point, searched from several starting structures in PBEsol, corrected for its size, and set against HSE06's band edges, with the energies of the states that are stable or nearly so from a larger supercell of 128 atoms at four k-points", "program": "VASP 6.6.1 for the supercells and the alignment of the band edges, and our DFT code for the host's permittivities, gap in HSE06 and competing phases, with our own scripts for the search, the relaxations and the size correction", "known_error": "As it's run here, against 10 measured levels of interstitials (all in Si or Ge), this method was 0.08 eV off on average, or 7% of the gap (18% at worst), where guessing mid-gap is 27% off. Any that it didn't find in the gap (2) count as at its edge. That passed our mark. As it's run here, against 33 measured levels of 4d and 5d metals on a site (21 in Si or Ge), this method was 0.18 eV off on average, or 14% of the gap (35% at worst), and mostly too high, where guessing mid-gap is 26% off. Any that it didn't find in the gap (5) count as at its edge. That passed our mark. The tests of the method as it's run here weren't blind: the calculation, and our rules for which values count, were refined after results on those cases had been seen, though nothing was fitted to them. Formation energies were checked only for 8 interstitial 3d metals in Si, and were 0.43 eV (16%) from measured ones on average, and mostly too low.", "formation_energies": "They are VASP's, all lowered by 0.05 eV, which is our DFT code's difference from it on single points at a charge of 0, each with its own elements. That is because VASP's PAW files here are lighter."}, "values": {"host_band_gap_in_HSE06_eV": 1.14, "stable_charges": [2, 1, 0], "transition_levels": [{"charges": "+2/+1", "above_valence_band_eV": 0.03, "below_conduction_band_eV": 1.11}, {"charges": "+1/0", "above_valence_band_eV": 0.42, "below_conduction_band_eV": 0.72}], "formation_energy_with_fermi_level_at_valence_band_top_eV": {"+3": 4.62, "+2": 3.79, "+1": 3.82, "0": 4.24, "-1": 5.43, "-2": 7.25}, "formation_energy_with_fermi_level_in_mid_gap_eV": 4.24, "growth_for_these_energies": {"favours_the_defect": "most", "chemical_potentials_from_elements_at_0_K_eV": {"W": -0.93}, "in_equilibrium_with": ["solid WSi₂ from the Materials Project"]}, "unpaired_electrons": {"+2": 2, "+1": 1, "0": 0}, "capture_of_a_carrier": {"check_of_the_relaxation_energy": {"method": "r²SCAN in VASP, on its own structures, corrected for each cell's size", "in_the_first_supercell_at_one_k_point_eV": 0.09, "in_128_atoms_with_four_k_points_eV": 0.08}, "charge_before": 1, "captures": "electron", "zero_phonon_line_eV": 0.72, "relaxation_energy_eV": 0.09, "mean_phonon_energy_meV": 36, "huang_rhys_factor": 2.4, "classical_barrier_to_nonradiative_capture_eV": 1.19, "emission_peak_if_radiative_eV": 0.64, "emission_width_at_300_K_eV": 0.17}}, "bader_charges": {"method": "Bader's partition of r²SCAN's density in our DFT code, on VASP's structures and spins, in units of e. They are usually much smaller than formal charges.", "doubt": "For this defect, or for many in silicon, our DFT code warned of the partition, or left some electrons in basins without a nucleus. So all these charges may be far off.", "by_the_cell's_charge": {"+2": {"guest": 0.28, "nearest_neighbours": [{"element": "Si", "count": 10, "mean_charge": -0.16, "in_the_perfect_crystal": 0.0}]}, "+1": {"guest": 0.14, "nearest_neighbours": [{"element": "Si", "count": 10, "mean_charge": -0.14, "in_the_perfect_crystal": 0.0}]}, "0": {"guest": 0.06, "nearest_neighbours": [{"element": "Si", "count": 10, "mean_charge": -0.13, "in_the_perfect_crystal": 0.0}]}}}, "second_code": {"method": "Our DFT code repeated the stable states in r²SCAN as single points on VASP's structures and spins, with its own PAW files and its own energies of the elements. It then searched each for a lower electronic state, with the spin free and the atoms held. The structures, the band edges, any change in a larger supercell and any hydrogen-like estimate are taken from the first calculation, so those aren't checked.", "levels_above_valence_band": {"(+2/+1)": {"VASP_eV": 0.03, "dft_eV": 0.04, "difference_as_percent_of_the_gap": 0.4}, "(+1/0)": {"VASP_eV": 0.42, "dft_eV": 0.41, "difference_as_percent_of_the_gap": -0.2}}, "formation_energy_from_the_elements_in_mid_gap": {"VASP_eV": 3.36, "dft_eV": 3.31, "difference_as_percent": -1.5}, "search_by_charge": {"+2": "It found no state more than 0.05 eV lower.", "+1": "It found no state more than 0.05 eV lower.", "0": "It found no state more than 0.05 eV lower."}}}, "HSE06": {"method": {"name": "HSE06 supercell at one k-point, with the atoms relaxed from where r²SCAN left them after a search in PBEsol, and corrected for its size, with r²SCAN's changes of energy in a larger supercell of 128 atoms at four k-points", "program": "Our DFT code, after the semilocal runs in VASP 6.6.1, with our own scripts for the search, the relaxations and the size correction", "known_error": "As it's run here, against 9 measured levels of interstitials (all in Si or Ge), this method was 0.13 eV off on average, or 12% of the gap (28% at worst), where guessing mid-gap is 26% off. Any that it didn't find in the gap (2) count as at its edge. That missed our pass mark, since it lacked over a fifth of the levels. It gave no value for 1 more. As it's run here, against 33 measured levels of 4d and 5d metals on a site (21 in Si or Ge), this method was 0.12 eV off on average, or 10% of the gap (32% at worst), and mostly too high, where guessing mid-gap is 26% off. Any that it didn't find in the gap (6) count as at its edge. That passed our mark. The tests of the method as it's run here weren't blind: the calculation, and our rules for which values count, were refined after results on those cases had been seen, though nothing was fitted to them."}, "values": {"host_band_gap_eV": 1.14, "stable_charges": [1, 0], "transition_levels": [{"charges": "+1/0", "above_valence_band_eV": 0.38, "below_conduction_band_eV": 0.76}], "capture_of_a_carrier": {"check_of_the_relaxation_energy": {"method": "r²SCAN in VASP, on its own structures, corrected for each cell's size", "in_the_first_supercell_at_one_k_point_eV": 0.09, "in_128_atoms_with_four_k_points_eV": 0.08}, "charge_before": 1, "captures": "electron", "zero_phonon_line_eV": 0.76, "relaxation_energy_eV": 0.1, "mean_phonon_energy_meV": 36, "huang_rhys_factor": 2.8, "classical_barrier_to_nonradiative_capture_eV": 1.06, "emission_peak_if_radiative_eV": 0.66, "emission_width_at_300_K_eV": 0.18}}}, "DD-RSH-CAM": {"method": {"name": "DD-RSH-CAM supercell at one k-point, with the atoms relaxed from where r²SCAN left them after a search in PBEsol, and corrected for its size, with r²SCAN's changes of energy in a larger supercell of 128 atoms at four k-points", "program": "Our DFT code, after the semilocal runs in VASP 6.6.1, with our own scripts for the search, the relaxations and the size correction", "known_error": "As it's run here, against 9 measured levels of interstitials (all in Si or Ge), this method was 0.23 eV off on average, or 20% of the gap (54% at worst), and mostly too high, where guessing mid-gap is 26% off. Any that it didn't find in the gap (2) count as at its edge. That missed our pass mark, since it lacked over a fifth of the levels. It gave no value for 1 more. As it's run here, against 31 measured levels of 4d and 5d metals on a site (21 in Si or Ge), this method was 0.17 eV off on average, or 13% of the gap (32% at worst), and mostly too high, where guessing mid-gap is 25% off. Any that it didn't find in the gap (6) count as at its edge. That passed our mark. It gave no value for 2 more. The tests of the method as it's run here weren't blind: the calculation, and our rules for which values count, were refined after results on those cases had been seen, though nothing was fitted to them."}, "values": {"host_band_gap_eV": 1.09, "stable_charges": [1, 0], "transition_levels": [{"charges": "+1/0", "above_valence_band_eV": 0.35, "below_conduction_band_eV": 0.74}], "capture_of_a_carrier": {"check_of_the_relaxation_energy": {"method": "r²SCAN in VASP, on its own structures, corrected for each cell's size", "in_the_first_supercell_at_one_k_point_eV": 0.09, "in_128_atoms_with_four_k_points_eV": 0.08}, "charge_before": 1, "captures": "electron", "zero_phonon_line_eV": 0.74, "relaxation_energy_eV": 0.1, "mean_phonon_energy_meV": 36, "huang_rhys_factor": 2.8, "classical_barrier_to_nonradiative_capture_eV": 1.03, "emission_peak_if_radiative_eV": 0.64, "emission_width_at_300_K_eV": 0.18}}}}, "agreement": "The functionals r²SCAN, HSE06 and DD-RSH-CAM agree that this defect can turn positive (a donor level), but not on its charges: in r²SCAN it is stable at a charge of +2, +1 and 0; in HSE06 and DD-RSH-CAM at +1 and 0. A level counts here however deep it is, and needn't dope the crystal. The one level that can be compared is (+1/0): r²SCAN, HSE06 and DD-RSH-CAM put it 37%, 33% and 32% of the way up their gaps, and differ by 5% of the gap. These results aren't independent: the hybrids start from r²SCAN's structures and spins, or from each other's, and try no other charge, and r²SCAN takes HSE06's band edges.", "formation_energy_from_the_elements_in_mid_gap": {"about": "The guest comes from its element at 0 K, and any atom that it replaces returns to its own, so no compound limits their chemical potentials. The Fermi level is in the middle of HSE06's gap, and each method has its own lowest charge there. The elements have r²SCAN's structures and magnetic orders in each method, but for weak moments and moves worth under 0.05 eV, and any change that r²SCAN found in a larger supercell is added in each. Unless it's noted otherwise, the r²SCAN and rev-vdW-DF2 values are VASP's, shifted by our DFT code's difference from it on single points in r²SCAN. The HSE06 value comes from the same code and supercells as its levels, with no dispersion forces. The rev-vdW-DF2 value comes from single points in VASP on r²SCAN's structures and spins, at each charge within 0.5 eV of the lowest in r²SCAN. HSE06's and rev-vdW-DF2's formation energies haven't been checked against measurements. HSE06's value rests on elemental W, and a hybrid is poorly suited to a metal with partly filled d bands.", "r²SCAN": {"program": "VASP, shifted towards our DFT code", "charge": 0, "energy_eV": 3.31}, "HSE06": {"program": "our DFT code", "charge": 0, "energy_eV": 3.49, "by_charge_with_fermi_level_at_valence_band_top_eV": {"+1": 3.11, "0": 3.49}}, "rev-vdW-DF2": {"program": "VASP, shifted towards our DFT code", "charge": 0, "energy_eV": 3.29}, "agreement": {"on_the_sign": "they agree", "spread_eV": 0.2, "spread_as_percent_of_the_mean_size": 6}}, "explaining_quantities": {"about": "These are for the first supercell, and the charges that came out stable, except those whose energy is only an estimate. Each functional relaxes from the last one's structure, and stops once it's predicted to gain under 8 meV more (16 in r²SCAN, after its first step), so distances may be a few hundredths of an Å off its own minimum, or still the last one's. One k-point can split bonds that should be equal, by as much as 6% for a soft centre in a narrow gap, and so a splitting of that size doesn't show a real distortion. A guest's move off its site may be false too. Orbitals are Kohn–Sham ones at the supercell's one k-point, which misses the band edges, and count from that functional's own valence-band top with no correction for the cell's charge, so they aren't transition levels. The nearest atoms needn't all be bonded.", "host_band_edges_on_r²SCAN's_structure_with_the_mean_potentials_aligned": {"r²SCAN": {"valence_band_top_eV": 0.0, "conduction_band_bottom_eV": 0.79}, "HSE06": {"valence_band_top_eV": -0.26, "conduction_band_bottom_eV": 0.88}}, "host_static_permittivity_in_r²SCAN_principal_values": [11.7, 11.7, 11.7], "r²SCAN": {"moments_and_shares": "within VASP's atomic spheres", "by_charge": {"+2": {"nearest_atoms_Å": {"Si": [2.41, 2.44, 2.46, 2.46, 2.74, 2.75, 2.75, 2.78, 2.78, 2.81]}, "largest_move_of_a_host_atom_Å": 0.11, "the_cell's_moment_μB": 2, "moment_on_the_guest_μB": 0.75, "highest_filled_orbital": {"eV": -0.06, "percent_on_the_guest": 30}, "lowest_empty_orbital": {"eV": 0.15, "percent_on_the_guest": 53}}, "+1": {"nearest_atoms_Å": {"Si": [2.4, 2.41, 2.47, 2.48, 2.71, 2.76, 2.76, 2.76, 2.77, 2.8]}, "largest_move_of_a_host_atom_Å": 0.13, "the_cell's_moment_μB": 1, "moment_on_the_guest_μB": 0.36, "highest_filled_orbital": {"eV": 0.08, "percent_on_the_guest": 38}, "lowest_empty_orbital": {"eV": 0.45, "percent_on_the_guest": 48}}, "0": {"nearest_atoms_Å": {"Si": [2.4, 2.41, 2.46, 2.46, 2.74, 2.74, 2.74, 2.75, 2.75, 2.78]}, "largest_move_of_a_host_atom_Å": 0.09, "the_cell's_moment_μB": 0, "highest_filled_orbital": {"eV": 0.25, "percent_on_the_guest": 45}, "lowest_empty_orbital": {"eV": 1.01, "percent_on_the_guest": 45}}}}, "HSE06": {"moments_and_shares": "Hirshfeld's and Voronoi's, in our DFT code", "by_charge": {"+1": {"nearest_atoms_Å": {"Si": [2.4, 2.41, 2.49, 2.49, 2.7, 2.76, 2.76, 2.76, 2.76, 2.79]}, "largest_move_of_a_host_atom_Å": 0.15, "the_cell's_moment_μB": 1, "moment_on_the_guest_μB": 0.37, "highest_filled_orbital": {"eV": 0.11, "percent_on_the_guest": 19}, "lowest_empty_orbital": {"eV": 0.87, "percent_on_the_guest": 22}}, "0": {"nearest_atoms_Å": {"Si": [2.41, 2.42, 2.47, 2.47, 2.74, 2.74, 2.74, 2.74, 2.75, 2.78]}, "largest_move_of_a_host_atom_Å": 0.1, "the_cell's_moment_μB": 0, "highest_filled_orbital": {"eV": 0.3, "percent_on_the_guest": 22}, "lowest_empty_orbital": {"eV": 1.44, "percent_on_the_guest": 12}}}}, "DD-RSH-CAM": {"moments_and_shares": "Hirshfeld's and Voronoi's, in our DFT code", "by_charge": {"+1": {"nearest_atoms_Å": {"Si": [2.41, 2.41, 2.49, 2.5, 2.71, 2.76, 2.76, 2.76, 2.76, 2.79]}, "largest_move_of_a_host_atom_Å": 0.15, "the_cell's_moment_μB": 1, "moment_on_the_guest_μB": 0.38, "highest_filled_orbital": {"eV": 0.07, "percent_on_the_guest": 17}, "lowest_empty_orbital": {"eV": 0.85, "percent_on_the_guest": 21}}, "0": {"nearest_atoms_Å": {"Si": [2.41, 2.42, 2.47, 2.47, 2.74, 2.74, 2.74, 2.74, 2.74, 2.78]}, "largest_move_of_a_host_atom_Å": 0.1, "the_cell's_moment_μB": 0, "highest_filled_orbital": {"eV": 0.25, "percent_on_the_guest": 21}, "lowest_empty_orbital": {"eV": 1.39, "percent_on_the_guest": 12}}}}}, "structure": {"host": {"relaxed_in": "r²SCAN", "relaxed_by": "our DFT code", "origin_choice": 2, "cell": {"a": 5.444}, "sites": [["Si", "8a", 0.125, 0.125, 0.125]], "starting_structure": "a measured one from the Crystallography Open Database"}, "defect_in_r²SCAN": {"supercell_vectors_Å": [[8.167, -8.167, 0.0], [8.167, 0.0, 8.167], [0.0, -8.167, 8.167]], "the_16_nearest_atoms_from_the_guest_by_charge_Å": {"+2": [["Si", 1.38, 1.38, -1.43], ["Si", -1.38, -1.38, -1.46], ["Si", -1.41, 1.45, 1.4], ["Si", 1.45, -1.42, 1.4], ["Si", 0.0, 0.0, 2.74], ["Si", -2.75, 0.02, 0.0], ["Si", 0.01, -2.75, 0.0], ["Si", 2.78, -0.02, 0.01], ["Si", -0.01, 2.78, 0.0], ["Si", 0.0, 0.0, -2.81], ["Si", -1.37, -1.37, 4.08], ["Si", -4.08, -1.37, 1.37], ["Si", -1.37, -4.08, 1.37], ["Si", 1.38, 1.38, 4.08], ["Si", 1.38, -4.08, -1.38], ["Si", -4.08, 1.38, -1.39]], "+1": [["Si", 1.37, 1.37, -1.41], ["Si", -1.38, -1.38, -1.41], ["Si", 1.45, -1.45, 1.38], ["Si", -1.45, 1.45, 1.38], ["Si", 0.0, 0.0, 2.71], ["Si", -0.04, 2.76, 0.0], ["Si", 2.76, -0.04, 0.0], ["Si", -2.76, 0.04, 0.0], ["Si", 0.04, -2.77, 0.0], ["Si", 0.0, 0.0, -2.8], ["Si", 1.36, 1.37, 4.06], ["Si", -1.37, -1.37, 4.06], ["Si", 1.36, 4.08, 1.36], ["Si", 4.08, 1.36, 1.36], ["Si", -1.37, -4.08, 1.36], ["Si", -4.08, -1.37, 1.36]], "0": [["Si", -1.39, -1.38, 1.38], ["Si", 1.4, 1.4, 1.39], ["Si", 1.41, -1.4, -1.44], ["Si", -1.4, 1.41, -1.45], ["Si", 0.02, -2.74, -0.01], ["Si", 0.0, 0.01, 2.74], ["Si", -2.74, 0.03, -0.01], ["Si", -0.02, 2.75, 0.0], ["Si", 2.75, -0.02, 0.0], ["Si", 0.0, 0.0, -2.78], ["Si", 1.37, -1.36, 4.06], ["Si", -1.36, 1.38, 4.06], ["Si", 1.38, -4.07, 1.35], ["Si", -1.36, -4.07, -1.39], ["Si", -4.07, 1.38, 1.35], ["Si", -4.07, -1.35, -1.39]]}}}, "notes": {"on all the methods": ["Charges from +4 to −2 were calculated, in a supercell of 54 atoms whose images lie 11.5 Å apart. There, at one mean-value k-point, away from Γ, VASP relaxed 50 defect structures with PBEsol, and then, with r²SCAN, the best at each charge that the defect held. A relaxation stops, often at its first step in the second functional, once it is predicted to gain under 4 meV more in the first or 8 meV in the second (16 after its first step), and that gain is counted. One that runs out of steps may have up to 50 meV left. The size correction (after Kumagai and Oba) uses a static permittivity of 11.7. Of the structures in PBEsol, 24 began from random places, at charges of +2, +1, 0 and −1. Where PBEsol left other forms near the best there, the lowest few were relaxed in r²SCAN too. That stage found no clearly lower state that is counted.", "Only its likeliest places and some random ones were calculated, so a lower one may have been missed.", "A guest that takes a host atom's site, and leaves that atom between the others, can count as this defect too, but the search often misses such forms. The values aren't compared with those of the two as separate defects, which may cost less.", "Only the nearest neighbours are listed, so longer bonds may be left out.", "Every value leaves out spin–orbit coupling, which in r²SCAN narrows the host's gap by 0.02 eV (2%). It is strong in the 5d shell of W, so any level or spin that involves that shell is less sure.", "The host was relaxed with its symmetry kept. On a coarser k-mesh that both codes took, VASP's gap with the supercell's PAW files differs from our DFT code's in HSE06 by +0.010 eV (+0.9%), and in DD-RSH-CAM by +0.034 eV (+3.1%).", "DD-RSH-CAM's share of exact exchange comes from the electronic permittivity in r²SCAN, and wasn't made self-consistent. Fitted to the screening in the random-phase approximation on r²SCAN's bands, its inverse range is 1.23 Å⁻¹.", "The search can still miss a lower structure. In 91 settled defects of a random sample, twelve further random starting structures at each charge that they held lowered the least energy at some Fermi level by over 0.1 eV in 11, in r²SCAN's first supercell. The median of those falls was 0.4 eV (17% of the gap), and the largest 1.9 eV. Counting unstable charges too, 27 of 424 states fell by over 0.1 eV. This record's values include no such further random structures.", "To scale any error here, 0.1 eV is 8.8% of this crystal's gap in HSE06. The tests and other runs of ours that the methods' notes cite mostly used earlier builds of the programs."], "on r²SCAN": ["Aligned by the mean electrostatic potential, HSE06's valence-band top lies 0.26 eV below r²SCAN's, and its conduction-band bottom 0.09 eV above r²SCAN's, whose gap is 0.79 eV with the supercell's settings. Unless it is said below, a deep level stays put while those edges move, so its depth changes by that edge's shift.", "With r²SCAN, VASP also relaxed the states that are stable or nearly so in a larger supercell, of 128 atoms whose images lie 15.4 Å apart, and corrected them likewise. That changed their energies by +0.01 eV at +2, +0.09 eV at +1, +0.03 eV at 0 and −0.09 eV at −1. In that cell they and the perfect crystal were last relaxed with four k-points in place of one, which by itself changed their energies by up to 0.07 eV. The results include those changes, while the structures and the relaxation that follows a capture are the first cell's. Any other charge takes the change of the nearest one that was repeated. Counting from the valence-band top, the first cell alone gave (+1/0) at 0.48 eV.", "No negative state was found to be stable in the gap (though the crossing (0/−1) lies only 0.05 eV inside the conduction band).", "At a charge of +2, with two unpaired electrons and 63% of the atoms' spin on one W, it has 10 Si at 2.41 to 2.81 Å. At a charge of +1, with one unpaired electron and 56% of the atoms' spin on one W, it has 10 Si at 2.40 to 2.80 Å. At a charge of 0, it has 10 Si at 2.40 to 2.78 Å.", "From its element at 0 K, whatever else that would form, it costs 0.93 eV less.", "At a charge of +1 the defect can capture an electron from the conduction-band bottom, which frees 0.72 eV. The atoms then move, by 1.0 amu^½ Å in mass-weighted distance, and give 0.09 eV to phonons, so the emission peaks at 0.64 eV. By the forces that set off that motion, the phonons' mean energy is 36 meV, and so the Huang–Rhys factor is 2.4. That makes the band 0.13 eV wide at half its height in the cold, and 0.17 eV at 300 K. The two states' parabolas cross 1.2 eV up, which is the classical barrier to capture without light. Any error in HSE06's gap passes into these energies. Stiff modes rule the phonons' mean energy, so the Huang–Rhys factor is a lower bound. This isn't the light of a transition within W's own d or f shells, which wasn't calculated. In our tests of an earlier version of this method in GaN, emission peaks were 0.15 to 0.9 eV too low, or 4 to 26% of its gap.", "Where W has a partly filled d or f shell, its levels are less sure, since r²SCAN misplaces such a shell. That near the valence-band top, and at so high a charge, (+2/+1) may not lie in the gap at all, given the error of the correction for the cell's size.", "These numbers aren't settled, and are only for information. With the Fermi level at the valence-band top, the formation energy came out at 5.46 eV at a charge of +4.", "At a charge of +3 and −2, where it isn't stable, the last carriers may be the band's own, which only so small a cell holds near the defect. The size correction reaches 1.8 eV in the first supercell, so the energy at a charge of +3 is less sure. The level (+2/+1) lies inside r²SCAN's own valence band, and would leave the gap if it moved with that edge to HSE06's.", "The chemical potentials rest on energies at 0 K in r²SCAN, by our DFT code, of the elements, the host and any competing phases, each relaxed within its symmetry and searched for lower magnetic states in small cells. Those phases were picked from lists of known and predicted crystals by earlier calculations and learned potentials' estimates, so one may have been missed. Unmeasured cells that seem to be only the host with a little of the guest weren't counted."], "on HSE06": ["Our DFT code then relaxed the perfect cell and seven of the defect's structures in HSE06, on the same lattice. The perfect cell's atoms hardly moved. The valence-band top is the perfect cell's highest level, moved by HSE06's step from its k-point to the true top, and the gap of 1.1 eV is HSE06's by our DFT code.", "At each structure's end our DFT code searched for a lower electronic state, with the net spin free. The atoms were held in that search, so it can miss a state that is lower only once they have moved. For the states that count it found none more than 0.03 eV lower.", "With r²SCAN, VASP also relaxed the states that are stable or nearly so in a larger supercell, of 128 atoms whose images lie 15.4 Å apart, and corrected them likewise. That changed their energies by +0.01 eV at +2, +0.09 eV at +1, +0.03 eV at 0 and −0.09 eV at −1. In that cell they and the perfect crystal were last relaxed with four k-points in place of one, which by itself changed their energies by up to 0.07 eV. HSE06 wasn't run in that cell, and its energies at those charges are given the same changes. Any other charge takes the change of the nearest one that was repeated.", "As the Fermi level rises through the gap, the defect's charge goes from +1 to 0. (+1/0) lies 0.38 eV above the valence-band top and 0.76 eV below the conduction-band bottom. No negative state was found to be stable in the gap (though the crossing (0/−1) lies only 0.09 eV inside the conduction band).", "Counting from the valence-band top, the study from r²SCAN's energies, in the same gap, has (+2/+1) at 0.03 eV; (+1/0) at 0.42 eV.", "At a charge of +1, with one unpaired electron and 37% of the atoms' spin on one W, it has 10 Si at 2.40 to 2.79 Å. At a charge of 0, it has 10 Si at 2.41 to 2.78 Å.", "The defect's own relaxation in HSE06 gained 0.02 eV at +4, 0.01 eV at +3, 0.01 eV at +2, 0.01 eV at +1, 0.00 eV at 0, 0.00 eV at −1 and 0.00 eV at −2.", "At a charge of +1 the defect can capture an electron from the conduction-band bottom, which frees 0.76 eV. The atoms then move, by 1.0 amu^½ Å in mass-weighted distance, and give 0.10 eV to phonons, so the emission peaks at 0.66 eV. By the forces that set off that motion, the phonons' mean energy is 36 meV, and so the Huang–Rhys factor is 2.8. That makes the band 0.14 eV wide at half its height in the cold, and 0.18 eV at 300 K. The two states' parabolas cross 1.1 eV up, which is the classical barrier to capture without light. Any error in HSE06's gap passes into these energies. Stiff modes rule the phonons' mean energy, so the Huang–Rhys factor is a lower bound. This isn't the light of a transition within W's own d or f shells, which wasn't calculated. This hybrid's light, as it's calculated here, wasn't checked against measurement.", "Where W has a partly filled d or f shell, its levels are less sure, since its starting structures and spins come from semilocal functionals, and a hybrid too can misplace such a shell."], "on DD-RSH-CAM": ["Our DFT code then relaxed the perfect cell and seven of the defect's structures in DD-RSH-CAM, on the same lattice. The perfect cell's atoms hardly moved. The valence-band top is the perfect cell's highest level, moved by DD-RSH-CAM's step from its k-point to the true top, and the gap of 1.1 eV is DD-RSH-CAM's by our DFT code. DD-RSH-CAM's share of exact exchange falls from 100% at short range to 8% at long range, which is the inverse of the crystal's electronic permittivity, and is half way between at 0.4 Å.", "At each structure's end our DFT code searched for a lower electronic state, with the net spin free. The atoms were held in that search, so it can miss a state that is lower only once they have moved. For the states that count it found none more than 0.03 eV lower.", "With r²SCAN, VASP also relaxed the states that are stable or nearly so in a larger supercell, of 128 atoms whose images lie 15.4 Å apart, and corrected them likewise. That changed their energies by +0.01 eV at +2, +0.09 eV at +1, +0.03 eV at 0 and −0.09 eV at −1. In that cell they and the perfect crystal were last relaxed with four k-points in place of one, which by itself changed their energies by up to 0.07 eV. DD-RSH-CAM wasn't run in that cell, and its energies at those charges are given the same changes. Any other charge takes the change of the nearest one that was repeated.", "As the Fermi level rises through the gap, the defect's charge goes from +1 to 0. (+1/0) lies 0.35 eV above the valence-band top and 0.74 eV below the conduction-band bottom. No negative state was found to be stable in the gap (though the crossing (0/−1) lies only 0.07 eV inside the conduction band).", "Counting from the valence-band top, the study from r²SCAN's energies, in HSE06's gap of 1.1 eV, has (+2/+1) at 0.03 eV; (+1/0) at 0.42 eV. That puts (+2/+1) 1.11 eV and (+1/0) 0.72 eV below HSE06's conduction-band bottom.", "At a charge of +1, with one unpaired electron and 38% of the atoms' spin on one W, it has 10 Si at 2.41 to 2.79 Å. At a charge of 0, it has 10 Si at 2.41 to 2.78 Å.", "The defect's own relaxation in DD-RSH-CAM gained 0.01 eV at +4, 0.01 eV at +3, 0.01 eV at +2, 0.01 eV at +1, 0.00 eV at 0, 0.00 eV at −1 and 0.00 eV at −2.", "At a charge of +1 the defect can capture an electron from the conduction-band bottom, which frees 0.74 eV. The atoms then move, by 1.0 amu^½ Å in mass-weighted distance, and give 0.10 eV to phonons, so the emission peaks at 0.64 eV. By the forces that set off that motion, the phonons' mean energy is 36 meV, and so the Huang–Rhys factor is 2.8. That makes the band 0.14 eV wide at half its height in the cold, and 0.18 eV at 300 K. The two states' parabolas cross 1.0 eV up, which is the classical barrier to capture without light. Any error in DD-RSH-CAM's gap passes into these energies. Stiff modes rule the phonons' mean energy, so the Huang–Rhys factor is a lower bound. This isn't the light of a transition within W's own d or f shells, which wasn't calculated. This hybrid's light, as it's calculated here, wasn't checked against measurement.", "Where W has a partly filled d or f shell, its levels are less sure, since its starting structures and spins come from semilocal functionals, and a hybrid too can misplace such a shell."]}, "run_times": ["HSE06 single point, with a search for lower states, in our DFT code, 2 runs (54 to 55 atoms): 10 to 12 s each on one H100.", "HSE06 relaxation, with a search for lower states, in our DFT code (54 atoms): 10 s on one H100.", "HSE06 band edges of the host in our DFT code (2 atoms): 4 s on 16 vCPUs (AMD EPYC).", "HSE06 relaxation, with a search for lower states, in our DFT code, 7 runs (55 atoms): 107 to 332 s each on 8 vCPUs (AMD EPYC, Intel Xeon).", "HSE06 relaxation, with a search for lower states, in our DFT code (55 atoms): 30 s on one H200.", "DD-RSH-CAM single point, with a search for lower states, in our DFT code (54 atoms): 18 s on one H100.", "DD-RSH-CAM relaxation, with a search for lower states, in our DFT code (54 atoms): 13 s on one H100.", "DD-RSH-CAM band edges of the host in our DFT code (2 atoms): 4 s on 16 vCPUs (AMD EPYC).", "DD-RSH-CAM relaxation, with a search for lower states, in our DFT code, 7 runs (55 atoms): 160 to 738 s each on 8 vCPUs (AMD EPYC, Intel Xeon).", "DD-RSH-CAM relaxation, with a search for lower states, in our DFT code (55 atoms): 35 s on one H200.", "DD-RSH-CAM single point, with a search for lower states, in our DFT code (55 atoms): 10 s on one H200.", "HSE06 single point of a reference in our DFT code (1 atoms): 14 s on 8 vCPUs (AMD EPYC).", "r²SCAN single point, with a search for lower states, in our DFT code, 4 runs (54 to 55 atoms): 31 to 56 s each on 8 vCPUs (AMD EPYC).", "r²SCAN single point of a reference in our DFT code (1 atoms): 4 s on 8 vCPUs (AMD EPYC)."]}